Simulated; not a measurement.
{"formula": "CoIrAsO6", "space_group": "P-31c", "property": "lattice thermal conductivity", "of": {"temperature_K": 600}, "method": {"name": "the phonons' Boltzmann equation with three-phonon, four-phonon and isotope scattering but none by electrons or spins, and wave-like tunnelling between branches, on forces from r²SCAN+U", "program": "The DFT code, phono3py 4.13 and FourPhonon 1.3, with our own scripts for the force constants", "known_error": "In our test on six metals, against the lattice's part in published calculations that have the electrons' scattering, three came within 15% and three were about 2 to 4 times too high, and four carbides and nitrides that we checked for their high values were 4 to 9 times too high."}, "notes": ["The crystal is taken as perfectly ordered, and any mixing of its elements on one kind of site, as in a solid solution, would usually lower the conductivity, and greatly if their masses differ widely.", "The conductivity is a mean over directions, for the perfect lattice as it is at 0 K, whether or not that survives to this temperature.", "The force constants were fitted to the forces in 78 randomly displaced supercells, without the long-range forces of Born charges, which need a gap.", "The forces are those of the ferrimagnetic state that was calculated, at 0 K. Heat that the spins carry is left out, and so is their scattering of phonons. That scattering would lower the lattice's part, above all where the spins are disordered.", "The strongest bonds set the cubic forces' share, which says little of a loosely held atom.", "The carriers' medians are weighted by the heat that each mode carries, and that of the free path needn't be the product of the other two. These medians follow whichever modes still carry the heat, so more scattering can raise them.", "Branches are counted from the lowest at each wavevector.", "The phonons' mesh has 405 wavevectors, and a listed mode's share of the heat is that of all its equivalent wavevectors together. The modes nearest Γ also stand for the longer waves that the mesh misses, so their shares, and those of the lowest frequencies, depend on the mesh.", "Tunnelling between branches is in the conductivity, and is left out of the shares of the heat and of the medians.", "The heat capacity and the diffusivity too are the vibrations' alone.", "The supercells' electrons are smeared by 0.2 eV, which weakens any anomaly that comes from the Fermi surface.", "Wavevectors q are in the reciprocal axes of the conventional cell.", "The values leave out spin–orbit coupling.", "The remaining notes are on the crystal's structure and ground state.", "The magnetic orders were compared without spin–orbit coupling, which is strong on Ir, and can change which is lowest.", "r²SCAN+U can choose the wrong magnetic order, or give one to a crystal that really has none."], "caution": "Some of these results are doubtful; see the notes after them.", "structure": {"cell": {"a": 4.98, "c": 8.719}, "sites": [["Co", "2b", 0, 0, 0], ["Ir", "2c", "1/3", "2/3", 0.25], ["As", "2d", "2/3", "1/3", 0.25], ["O", "12i", 0.0165, 0.3623, 0.6344]], "relaxed_in": "r²SCAN+U (U = 2.3 eV on Co)", "starting_structure": "a calculated one from the Alexandria database"}, "values": {"conductivity_W_per_m_K": 4.6, "conductivity_by_axis_W_per_m_K": {"a": 5.4, "b": 5.4, "c": 3.2}, "isotopically_pure_conductivity_W_per_m_K": 4.7, "conductivity_in_100_nm_grains_W_per_m_K": 3.5, "conductivity_by_axis_within_one_100_nm_grain_W_per_m_K": {"a": 4.0, "b": 4.0, "c": 2.4}, "frequency_below_which_heat_is_carried_in_100_nm_grains_cm-1": {"50%": 83, "90%": 254}, "percent_of_heat_by_the_lowest_three_branches_in_100_nm_grains": 57, "lattice_thermal_diffusivity_mm2_per_s": 1.3, "isochoric_heat_capacity_MJ_per_m3_K": 3.64, "heat_carriers": {"median_free_path_nm": 21, "median_speed_km_per_s": 3.1, "median_lifetime_ps": 6.4, "percent_of_heat_capacity_that_carries_half_the_heat": 0.73}, "frequency_below_which_heat_is_carried_cm-1": {"50%": 69, "90%": 183}, "percent_of_heat_by_frequency_cm-1": {"0 to 50": 22, "50 to 100": 50, "100 to 150": 16, "150 to 200": 3, "200 to 250": 1, "250 to 300": 3, "over 300": 4}, "percent_of_heat_by_branch": {"1": 18, "2": 26, "3": 22, "4": 7, "5": 11, "6": 5, "7 to 54": 12}, "modes_that_carry_the_most_heat": [{"branch": 3, "at": "q = (1/9, 0, 0)", "equivalent_wavevectors": 6, "frequency_cm-1": 58, "speed_km_per_s": 6.6, "lifetime_ps": 15, "percent_of_heat": 9.2}, {"branch": 2, "at": "q = (1/9, 0, 0)", "equivalent_wavevectors": 6, "frequency_cm-1": 30, "speed_km_per_s": 3.4, "lifetime_ps": 48, "percent_of_heat": 8.2}, {"branch": 3, "at": "q = (1/9, 0, 1/5)", "equivalent_wavevectors": 12, "frequency_cm-1": 66, "speed_km_per_s": 5.9, "lifetime_ps": 6.7, "percent_of_heat": 5.5}, {"branch": 1, "at": "q = (1/9, 0, 1/5)", "equivalent_wavevectors": 12, "frequency_cm-1": 36, "speed_km_per_s": 3.1, "lifetime_ps": 24, "percent_of_heat": 5.4}, {"branch": 3, "at": "q = (0, 0, 1/5)", "equivalent_wavevectors": 2, "frequency_cm-1": 36, "speed_km_per_s": 4.6, "lifetime_ps": 40, "percent_of_heat": 3.9}, {"branch": 5, "at": "q = (2/9, 0, 1/5)", "equivalent_wavevectors": 12, "frequency_cm-1": 115, "speed_km_per_s": 5.5, "lifetime_ps": 3.9, "percent_of_heat": 2.2}, {"branch": 4, "at": "q = (1/9, 1/9, 0)", "equivalent_wavevectors": 6, "frequency_cm-1": 98, "speed_km_per_s": 6.0, "lifetime_ps": 5.6, "percent_of_heat": 2.1}, {"branch": 2, "at": "q = (1/9, 0, 1/5)", "equivalent_wavevectors": 12, "frequency_cm-1": 37, "speed_km_per_s": 3.2, "lifetime_ps": 8.2, "percent_of_heat": 2.1}], "heat_capacity_weighted_anharmonic_linewidth_percent_of_frequency": 3.3, "cubic_forces_at_classical_thermal_displacements_percent_of_harmonic": 17, "four_phonon_percent_of_heat_carrying_phonons_scattering": 7, "tunnelling_percent_of_conductivity": 9}, "ground_state": {"method": "r²SCAN+U", "program": "dft", "energy_above_hull_meV_per_atom": 61, "magnetic_order": "ferrimagnetic", "kind_of_order_is_decided_in_this_method": false}, "notes_on_the_results": {"notes": ["In r²SCAN+U the crystal has no gap, or one of under 0.1 eV. Heat that electrons carry, which is most of a good metal's, is left out, and so is their scattering of phonons. In our test, InAs, InSb and black phosphorus, whose calculated gaps are under 0.1 eV, came within 13% of their measured conductivities. Cu, TiC and θ-TaN came within 15% of the lattice's part in published calculations that have that scattering, but W was 4 times as high. Al was about 2 to 3.5 times as high as published even without it. TiN, HfN, TaC and NbC, which were checked for their high values, were 4 to 9 times as high as published lattice parts.", "The conductivity would be 7% higher without four-phonon scattering, and unchanged in the relaxation-time approximation.", "Our own correction for the longest sound waves, which phono3py's mesh samples poorly, gives 14% of the conductivity.", "The grains' walls are taken to scatter every phonon. The conductivity in grains includes 0.41 W/(m K) of tunnelling, which was calculated again with the walls' scattering added to the modes' widths. The values by axis within one grain include tunnelling.", "Tunnelling isn't calculated again for the mean values without four-phonon scattering and with one isotope of each element, but is held at 0.40 W/(m K).", "By the fitted force constants, the lowest optical mode at Γ is 81 cm⁻¹, moving the atoms mostly perpendicular to c, with 56% of its kinetic energy on Ir, 22% on O and 21% on As; and the lowest mode of the waves that double the cell, at A, is 54 cm⁻¹, moving the atoms mostly perpendicular to c, with 49% of its kinetic energy on Ir, 22% on O and 19% on As. A mode can be low because its atoms are heavy, so these shares needn't show which atom is held most loosely.", "A separate calculation of its harmonic spectrum, by frozen waves, found no imaginary mode at its own wavevectors.", "The remaining notes are on the crystal's structure and ground state.", "The magnetic order is undecided, since the lowest states are too close to rank with confidence.", "The Co and Ir ions lie on a symmetry axis and, by a rough count from the net moment, may have their d level partly filled, and no run started from a Jahn–Teller distortion that alternates from ion to ion. So r²SCAN+U could have missed a gap that needs such a distortion, or an order of the orbitals or charges.", "The crystal comes out as a metal with its U, which suits insulators: a U favours moments, and an order of charges or orbitals that would open a gap can be missed."]}, "run_times": {"this_property": ["Drawing of randomly displaced supercells: 3 s on 4 vCPUs (AMD EPYC).", "r²SCAN+U single point, 82 runs (spin-polarised): from 50 s (54 atoms, 3×3×3 k-mesh) to 5.8 min (90 atoms, 48 k-points) on 16 vCPUs, summing to 3.1 h.", "phono3py and FourPhonon, phonon Boltzmann transport with three-phonon scattering and randomly sampled four-phonon processes, after a fit of force constants to given forces (18 atoms, 405 three-phonon q-points): 4.8 min on 16 vCPUs (AMD EPYC).", "Together these used 50 vCPU-hours."]}}